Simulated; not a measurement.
{"formula": "HfZrIr4Zn2", "space_group": "P4/mmm", "property": "Mössbauer parameters", "of": {"nucleus": "193Ir"}, "method": {"name": "r²SCAN", "program": "dft", "known_error": "These runs use's own PAW data, which differ from the ground state's."}, "notes": ["Spin–orbit coupling is left out, which can move the gradients at and beside Hf and Ir. In our tests it moved some heavy elements' by next to nothing, and Bi's in Bi₂Se₃ by over half."], "structure": {"cell": {"a": 4.445, "c": 6.285}, "sites": [["Hf", "1a", 0, 0, 0], ["Zr", "1d", 0.5, 0.5, 0.5], ["Ir", "4i", 0, 0.5, 0.2481], ["Zn", "1b", 0, 0, 0.5], ["Zn", "1c", 0.5, 0.5, 0]], "relaxed_in": "r²SCAN", "starting_structure": "a calculated one from the Open Quantum Materials Database"}, "values": {"sites": {"Ir": {"isomer_shift_mm_per_s": -0.12, "quadrupole_splitting_mm_per_s": 0.16, "Vzz_1e21_V_per_m2": 0.96, "asymmetry": 0.7, "Vzz_axis": "at right angles to c"}}}, "ground_state": {"method": "r²SCAN", "program": "dft", "energy_above_hull_meV_per_atom": 0, "magnetic_order": "none"}, "notes_on_the_results": {"notes": ["The parameters are for atoms at rest. Velocities are for the γ ray of 73 keV. The splitting has the sign of eQVzz, for the ground level's tabulated quadrupole moment Q of +751 mb (Stone, IAEA, INDC(NDS)-0833, 2021).", "By Löwdin's projections in the DFT code, Ir's d orbitals hold 8.17 electrons, and dxy + dx²−y² − (dxz + dyz)/2 − dz² is 0.00, with z along the axis of Vzz. These counts move charge from anions to cations, so they compare only between sites with like neighbours, and to about 0.03 electron. A positive imbalance makes Vzz more positive, but uneven p orbitals, which aren't counted, often outweigh it.", "The isomer shift is against Ir metal, from the density at the nucleus by a straight line that is fitted to the measured shifts of 7 sites. So few sites make the known error itself unsure, and five of them are complex ions, which we calculated in salts of our own choice."]}, "run_times": {"this_property": ["r²SCAN single point with electric field gradients (8 atoms, 2,916 k-points): 1.7 min on 4 vCPUs (Intel Xeon).", "r²SCAN single point with electric field gradients on a coarser k-mesh as a check (8 atoms, 1,372 k-points): 32 s on 4 vCPUs (Intel Xeon).", "r²SCAN single point (8 atoms, 720 k-points): 25 s on 4 vCPUs (AMD EPYC).", "Together these used 11 vCPU-minutes."]}}